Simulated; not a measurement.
{"formula": "InAs", "space_group": "F-43m", "property": "the gap's shift by zero-point motion and by warming, and its slope", "method": {"name": "the gap with temperature, starting from the crystal as relaxed in r²SCAN+rVV10", "program": "VASP 6.6.1; our DFT code; the learned potential PET-OMAD; the learned potential PET-MAD", "settings": {"functional": "r2SCAN"}, "run_in": "r²SCAN", "in_general": "Second-order perturbation theory (Allen, Heine and Cardona, non-adiabatic) shifts the ground state's band edges by PBEsol's or r²SCAN's harmonic phonons, corrected for long polar waves. Thermal expansion comes from a learned potential, which relaxes the crystal itself, and its effect from the ground state's method. Anharmonicity, spin–orbit coupling and excitons are omitted. PBE's zero-point shifts mostly lie within 25% of measured ones (Miglio and others, 2020), and slopes are usually too gentle. A run that names no functional takes r²SCAN where the tool allows that for the crystal, and otherwise PBEsol. In our tests on 15 crystals, r²SCAN's zero-point shifts were 40% over measured ones at the median. PBEsol's shifts are ABINIT's or Quantum ESPRESSO 7.5's, with our own pseudopotentials. r²SCAN's are VASP's, from displaced supercells. Our scripts join the sums and work out α, the expansion, supercells' force constants and, outside ABINIT, the longest waves."}, "values": {"zero-point_shift_of_the_gap_with_r²SCAN's_phonons_in_meV": null, "shift_of_the_gap_at_300_K_from_the_static_crystal's_with_r²SCAN's_phonons_in_meV": null, "change_of_the_gap_with_temperature_near_300_K_with_r²SCAN's_phonons_in_meV/K": null, "change_of_the_gap_with_temperature_near_300_K_at_a_fixed_lattice_with_r²SCAN's_phonons_in_meV/K": null, "zero-point_shift_of_the_gap_at_a_fixed_lattice_with_r²SCAN's_phonons_in_meV": null, "shift_of_the_gap_at_300_K_at_a_fixed_lattice_with_r²SCAN's_phonons_in_meV": null, "band_gap_at_300_K_with_r²SCAN's_phonons_in_eV": null, "Fröhlich_coupling_α_of_the_more_strongly_coupled_carrier_with_r²SCAN's_phonons": null}, "structure": {"cell": {"a": 6.083}, "sites": [["In", "4a", 0, 0, 0], ["As", "4c", 0.25, 0.25, 0.25]], "relaxed_in": "r²SCAN+rVV10", "starting_structure": "a measured one from the Crystallography Open Database"}, "notes_on_the_results": {"notes": ["The gap with temperature, by the non-adiabatic theory of Allen, Heine and Cardona in VASP, with r²SCAN's electrons and harmonic phonons in the ground state's own cell: no result. The long polar waves need the crystal's Born charges, which couldn't be had. In r²SCAN the least direct gap is under 0.3 eV, which is the limit that we set for relying on the response to a field."]}, "run_times": {"this_calculation": ["Our DFT code, r²SCAN single point (2 atoms, 9×9×9 k-mesh): 1 s on 4 vCPUs (Intel Xeon).", "Our DFT code, r²SCAN DFPT permittivity and Born charges with their ground state (2 atoms, 9×9×9 k-mesh, 12×12×12 non-uniform k-mesh for the field's response in a reduced basis): 43 s on 4 vCPUs (Intel Xeon).", "The learned potential PET-OMAD, relaxation, and quasi-harmonic phonons in supercells (2-atom unit cell): 28 s on 4 vCPUs (AMD EPYC).", "Our DFT code, r²SCAN+rVV10 single point, 7 runs (2 atoms, 9×9×9 k-mesh): 3 to 9 s each on 4 vCPUs (Intel Xeon), summing to 39 s.", "Our DFT code, r²SCAN+rVV10 single point with band energies, 7 runs (2 atoms): from 4 s (7×7×7 k-mesh, bands at 83 k-points) to 9 s (9×9×9 k-mesh, bands at 132 k-points) on 4 vCPUs (Intel Xeon), summing to 46 s.", "The learned potential PET-MAD, relaxation, and quasi-harmonic phonons in supercells (2-atom unit cell): 28 s on 4 vCPUs (Intel Xeon).", "Together these used 12 vCPU-minutes."]}}